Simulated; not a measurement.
{"formula": "AgPb2PuO6", "space_group": "R3", "property": "altermagnetism and spin splitting", "method": {"name": "r²SCAN+U (U = 1 eV on Pu)", "program": "dft", "known_error": "Its classing of a given order agreed with a second analysis for all 137 antiferromagnets in our tests, so it is as sure as the calculated order and structure."}, "notes": ["In the calculated order, spins are opposed in all of the Pu–Pu pairs at 5.95 Å and in none at 6.08 Å. The real crystal's pattern can be another.", "The values leave out spin–orbit coupling.", "The remaining notes are on the crystal's structure and ground state.", "The moments on plutonium are the spins alone, without the orbital moment, which opposes the spin and is usually as large or larger. The real moments on plutonium, and their order, may be quite different, or they may vanish.", "With spin–orbit coupling a gap in r²SCAN+U is usually too narrow, so it needn't be nearer the real one than the gap without.", "r²SCAN+U can choose the wrong magnetic order, or give one to a crystal that really has none."], "structure": {"cell": {"a": 6.081, "c": 14.416}, "sites": [["Ag", "3a", 0, 0, 0], ["Pb", "3a", 0, 0, 0.2289], ["Pb", "3a", 0, 0, 0.7419], ["Pu", "3a", 0, 0, 0.512], ["O", "9b", 0.0444, 0.7627, 0.598], ["O", "9b", 0.0887, 0.3567, 0.1052]], "relaxed_in": "r²SCAN+U (U = 1 eV on Pu)", "starting_structure": "a calculated one from the Alexandria database"}, "values": {"is_altermagnet": false, "largest_spin_moment_within_a_sphere_μB": 1.4}, "ground_state": {"method": "r²SCAN+U", "program": "dft", "energy_above_hull_meV_per_atom": 163, "magnetic_order": "antiferromagnetic"}, "notes_on_the_results": {"notes": ["It isn't an altermagnet, since a translation takes one spin's atoms to the other's, which makes the two spins' bands the same at every k-point. None of the orders that were searched is one."]}}